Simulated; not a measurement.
{"property": "cleavage", "host": "TiSi", "host_structure": "FeB-type", "plane": "(0 1 0)", "series": ["The cleavage of FeB-type TiSi", "The cleavage of FeB-type crystals on (0 1 0)"], "definition": "The work of separation is the energy to part the crystal at a cut, per unit area, and so is the sum of the two new faces' energies. The rigid one moves the two sides apart with no atom relaxed, and the traction is its slope with the opening. The cut is the one with the lowest relaxed work that was found in the plane's own cell, and the lowest work also counts any wider cell that was searched. Griffith's toughness is the stress intensity at which a sharp mode-I crack on this plane releases the lowest work, by anisotropic elasticity in plane strain. It is given as a range over the directions of the crack's front. It leaves out lattice trapping and plastic flow, so a ductile metal's real toughness is far higher. The z axis is the plane's normal, so a slab's upper face is (0 1 0).", "method": "r²SCAN in VASP 6.6.1 (a patched build), on 40 atoms that are 18.2 Å thick, in a cell of 4.99 × 6.51 Å, with about 12.5 Å of vacuum once they're apart. The learned potential PET-MAD ranked 11 cuts of the plane's own cell, and searched the lowest for other forms, in 138 relaxations from shakes and bursts of heat. No wider cell was searched. r²SCAN then relaxed the starts that are listed, and every value and structure here is DFT's. No atom was added or removed, and a reconstruction of a longer period would be missed. Proposed forms in which a layer peels off were left out, since in a metastable crystal they begin another phase. So were clean faces on which the search's heat or hard shakes had put an atom on another element's site, or sunk one metal below another, which takes diffusion. The slab's middle, with 8 of its atoms, was held as in the crystal. The rest was relaxed on 16 k-points, and the energy is on 48 k-points, with Methfessel–Paxton smearing of 0.2 eV and, where its faces differ, a dipole correction. A relaxation had that only if the slab has a gap and its two vacuum levels differ by over 1 eV. The closed cell has the same points in the plane, and its cut was opened by lengthening its third vector, with fewer points along that as it opens, which can move the curve's tail by up to 3% of the work. All values are from plane waves to 600 eV and the PAW datasets Ti_sv_GW and Si. Stresses were corrected for the basis's Pulay stress. Moments, parallel on each face, were tried on any d elements among the atoms that lose bonds. A magnetic state is given if it's over 4 meV lower, so where moments are just setting in, a traction can be too high by a few per cent of the peak. PBEsol, RPBE and r²SCAN+rVV10 repeated the key energies, and the traction at r²SCAN's peak, as single points on its structures, strained to their own lattices, but for r²SCAN+rVV10, which is on r²SCAN's. The other functionals had the starting moments of r²SCAN's magnetic states, and tried no others. Bader's charges are from critic2. Neighbours are listed out to 3.02 Å, or to 1.22 times the nearest one's distance if that is more, and gaps are those on the k-mesh. There is no spin–orbit coupling, zero-point motion or temperature.", "known_errors": "The main method missed its check against published measurements, most of them taken from abstracts or at second hand: Griffith's toughness was off by 64% (1.3 MPa√m) at the median of 12 measured planes of metallic crystals, and too low in 9, as plastic flow adds to the real one, and the order was right in 60% of the pairs whose measurements differ by over 30%. The plane of lowest toughness was one that is seen to cleave most readily in 36 of 47 crystals. In a sample of planes, a finer k-mesh or a thicker slab moved the work by under 1%, but by 3% where a face reconstructs deeply. Single points in a second code, our DFT code, on the same structures gave most works within 2%, and all within about 4%. With dispersion a slab still attracts its images: twice the vacuum raised such functionals' works by up to 0.013 J/m², which is 3% of a layered crystal's. A harder search of the wider cells was then added wherever a wider form competes, except in metallic elements, but such a plane may have a still lower one. The traction is that of the cut of the lowest rigid work, and on the learned potential another cut's peak is over 10% lower in 4% of planes.", "rigid_work_of_separation_J_per_m2": {"r2SCAN": 4.45, "PBEsol": 4.73, "RPBE": 3.85, "r2SCAN+rVV10": 4.9}, "relaxed_work_of_separation_J_per_m2": {"r2SCAN": 4.03, "PBEsol": 4.39, "RPBE": 3.47, "r2SCAN+rVV10": 4.48}, "agreement_on_the_lowest_work": "The methods span 1.01 J/m², or 25% of their mean size.", "peak_traction_GPa": {"r2SCAN": 33.7, "PBEsol": 34.4, "RPBE": 29.8, "r2SCAN+rVV10": 34.6}, "agreement_on_the_traction": "The methods span 4.8 GPa, or 14% of their mean size.", "opening_at_the_peak_r2SCAN_ang": 0.6, "Griffith_toughness_r2SCAN_MPa_sqrt_m": [1.03, 1.06], "stiffness_along_the_normal_r2SCAN_GPa": 289, "cut": {"bonds_broken_in_the_cell": "2 Si–Si of 2.39 Å, 8 Ti–Si of 2.57 Å", "outermost_atoms": "2 Ti + 2 Si on both faces", "gap_between_its_atomic_planes_ang": 1.82, "bonds_broken_per_nm2": 30.8, "rigid_work_per_broken_bond_r2SCAN_eV": 0.9}, "perfect_crystal_r2SCAN": {"space_group": "Pnma (62)", "conventional_cell_to_which_the_indices_refer": {"a_ang": 6.508, "b_ang": 3.632, "c_ang": 4.989}, "atoms": [{"element": "Ti", "neighbours_ang": "1 Si at 2.562, 4 Si at 2.574, 1 Si at 2.715, 1 Si at 2.755", "bader_charge_e": 1.22}, {"element": "Si", "neighbours_ang": "2 Si at 2.389, 1 Ti at 2.562, 4 Ti at 2.574, 1 Ti at 2.715, 1 Ti at 2.755", "bader_charge_e": -1.22}]}, "rigid_opening_r2SCAN": {"columns": ["opening_ang", "energy_J_per_m2", "traction_GPa"], "rows": ["0 | 0.0 | -0.02", "0.15 | 0.137 | 17.1", "0.3 | 0.48 | 27.5", "0.45 | 0.937 | 32.6", "0.6 | 1.439 | 33.7", "0.8 | 2.091 | 30.5", "1.05 | 2.767 | 23.1", "1.4 | 3.41 | 14.0", "1.9 | 3.904 | 6.68", "2.6 | 4.225 | 2.73", "3.6 | 4.386 | 0.8", "apart | 4.448 | –"]}, "starts_on_the_coarser_mesh_r2SCAN": [{"start": "the rigid cut", "work_J_per_m2": 4.03, "ended": "as the one given"}, {"start": "the rigid cut", "cut": {"bonds_broken_in_the_cell": "2 Si–Si of 2.39 Å, 8 Ti–Si of 2.57 Å, 2 Ti–Si of 2.76 Å", "outermost_atoms": "1 Ti + 1 Si on both faces", "shape": "it shares one atomic plane's atoms between the sides"}, "work_J_per_m2": 4.41}, {"start": "the rigid cut", "cut": {"bonds_broken_in_the_cell": "2 Si–Si of 2.39 Å, 1 Ti–Si of 2.56 Å, 8 Ti–Si of 2.57 Å, 1 Ti–Si of 2.72 Å, 1 Ti–Si of 2.76 Å", "outermost_atoms": "1 Si on the upper face and 2 Ti + 1 Si on the lower", "shape": "it shares one atomic plane's atoms between the sides"}, "work_J_per_m2": 5.18}, {"start": "the potential's lowest", "cut": {"bonds_broken_in_the_cell": "2 Si–Si of 2.39 Å, 1 Ti–Si of 2.56 Å, 8 Ti–Si of 2.57 Å, 1 Ti–Si of 2.72 Å, 1 Ti–Si of 2.76 Å", "outermost_atoms": "1 Si on the upper face and 2 Ti + 1 Si on the lower", "shape": "it shares one atomic plane's atoms between the sides"}, "work_J_per_m2": 4.54}, {"start": "a shake of the best", "work_J_per_m2": 4.03}], "relaxed_slab_r2SCAN": {"work_function_eV": 3.94, "outermost_atoms_of_either_face": [{"element": "Si", "depth_ang": 0.0, "moved_outwards_ang": 0.09, "moved_sideways_ang": 0.18, "neighbours_ang": "1 Si at 2.366, 3 Ti at 2.634, 2 Ti at 2.681", "bader_charge_e": -1.09}, {"element": "Ti", "depth_ang": 0.27, "moved_outwards_ang": -0.18, "moved_sideways_ang": 0.08, "neighbours_ang": "2 Si at 2.498, 2 Si at 2.635, 1 Si at 2.682, 1 Ti at 3.019", "bader_charge_e": 1.2}, {"element": "Ti", "depth_ang": 1.86, "moved_outwards_ang": 0.05, "moved_sideways_ang": 0.03, "neighbours_ang": "1 Si at 2.558, 1 Si at 2.605, 1 Si at 2.620, 1 Si at 2.631, 1 Si at 2.679, 2 Si at 2.728, 1 Ti at 3.019, 1 Ti at 3.078", "bader_charge_e": 1.22}, {"element": "Si", "depth_ang": 1.94, "moved_outwards_ang": -0.03, "moved_sideways_ang": 0.02, "neighbours_ang": "2 Si at 2.365, 2 Ti at 2.498, 3 Ti at 2.559, 2 Ti at 2.728", "bader_charge_e": -1.32}], "structure": {"cell_ang": [[4.989, 0.0, 0.0], [0.0, 6.508, 0.0], [0.0, 0.0, 28.8]], "atoms_ang": ["Ti -0.568 -1.122 6.426", "Ti -1.926 -4.376 6.426", "Si -3.039 -0.240 6.158", "Si -4.445 -3.494 6.158", "Ti -3.111 -2.100 8.017", "Ti -4.372 -5.354 8.017", "Si -0.706 -2.968 8.097", "Si -1.789 -6.222 8.097", "Ti -0.649 -1.149 9.891", "Ti -1.846 -4.402 9.891", "Si -3.228 -0.286 9.883", "Si -4.256 -3.539 9.883", "Ti -3.126 -2.110 11.699", "Ti -4.357 -5.364 11.699", "Si -0.714 -2.971 11.705", "Si -1.781 -6.224 11.705", "Ti -0.641 -1.145 13.514", "Ti -1.854 -4.399 13.514", "Si -3.216 -0.286 13.514", "Si -4.267 -3.540 13.514", "Ti -3.135 -2.109 15.331", "Ti -4.348 -5.363 15.331", "Si -0.722 -2.968 15.331", "Si -1.773 -6.222 15.331", "Ti -0.632 -1.144 17.146", "Ti -1.863 -4.398 17.146", "Si -3.208 -0.283 17.140", "Si -4.275 -3.537 17.140", "Ti -3.143 -2.105 18.954", "Ti -4.340 -5.359 18.954", "Si -0.733 -2.968 18.962", "Si -1.761 -6.222 18.962", "Ti -0.617 -1.154 20.828", "Ti -1.878 -4.408 20.828", "Si -3.200 -0.286 20.748", "Si -4.283 -3.540 20.748", "Ti -3.063 -2.132 22.419", "Ti -4.421 -5.386 22.419", "Si -0.544 -3.013 22.687", "Si -1.950 -6.267 22.687"]}}, "run_times": ["r²SCAN relaxation of the crystal, in VASP (8 atoms): 1,008 s on 32 vCPUs (AMD EPYC).", "a search of cuts and their faces on the learned potential PET-MAD (40 atoms): 488 s on 16 vCPUs (Intel Xeon).", "r²SCAN relaxation of a slab, in VASP, 4 runs (40 atoms): 2,380 to 5,242 s each on 32 vCPUs (AMD EPYC, Intel Xeon).", "r²SCAN trial of moments, in VASP (40 atoms): 2,096 s on 32 vCPUs (AMD EPYC).", "r²SCAN relaxation of a slab, from a shake, in VASP (40 atoms): 2,427 s on 32 vCPUs (AMD EPYC).", "r²SCAN single point of a slab, in VASP, 5 runs (40 atoms): 751 to 3,540 s each on 32 vCPUs (AMD EPYC, Intel Xeon).", "r²SCAN single point of the closed cell, in VASP (40 atoms): 1,615 s on 32 vCPUs (AMD EPYC).", "r²SCAN single point of a partly opened cut, in VASP, 10 runs (40 atoms): 859 to 2,142 s each on 32 vCPUs (AMD EPYC, Intel Xeon).", "PBEsol relaxation of the crystal, in VASP (8 atoms): 126 s on 32 vCPUs (AMD EPYC).", "PBEsol single point of the closed cell, in VASP (40 atoms): 647 s on 32 vCPUs (Intel Xeon).", "PBEsol single point of a slab, in VASP, 2 runs (40 atoms): 1,006 to 1,078 s each on 32 vCPUs (AMD EPYC).", "PBEsol single point of a partly opened cut, in VASP (40 atoms): 866 s on 32 vCPUs (AMD EPYC).", "RPBE relaxation of the crystal, in VASP (8 atoms): 177 s on 32 vCPUs (AMD EPYC).", "RPBE single point of the closed cell, in VASP (40 atoms): 1,512 s on 32 vCPUs (Intel Xeon).", "RPBE single point of a slab, in VASP, 2 runs (40 atoms): 981 to 1,436 s each on 32 vCPUs (AMD EPYC).", "RPBE single point of a partly opened cut, in VASP (40 atoms): 791 s on 32 vCPUs (AMD EPYC).", "r²SCAN+rVV10 single point of the closed cell, in VASP (40 atoms): 1,113 s on 32 vCPUs (AMD EPYC).", "r²SCAN+rVV10 single point of a slab, in VASP, 2 runs (40 atoms): 1,526 to 2,208 s each on 32 vCPUs (AMD EPYC, Intel Xeon).", "r²SCAN+rVV10 single point of a partly opened cut, in VASP (40 atoms): 1,397 s on 32 vCPUs (AMD EPYC).", "r²SCAN phonons and stiffness of the unstrained crystal, in VASP (32 atoms): 6,782 s on 32 vCPUs (AMD EPYC)."]}